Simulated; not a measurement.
{"formula": "Mg2Pt5Sb", "space_group": "Pbam", "property": "plasma frequency and Fermi velocity", "method": {"name": "r²SCAN", "program": "The DFT code and BoltzTraP2 26.3.1", "known_error": "In our tests on 28 metals, its plasma frequencies missed the measured ones by 13% in the median and were mostly too high, most of all in the magnets Fe and FeSn, at 1.7 and 2.6 times the measured."}, "notes": ["BoltzTraP2 interpolated the bands from 972 irreducible k-points. The sums over the Fermi surface are at 300 K, without spin–orbit coupling. The plasma frequency is Drude's, unscreened. All electrons are taken to have one mean free path λ, which isn't calculated. Correlations that make electrons heavier are left out."], "structure": {"cell": {"a": 5.665, "b": 11.093, "c": 4.058}, "sites": [["Mg", "4g", 0.1951, 0.1416, 0], ["Pt", "2b", 0, 0, 0.5], ["Pt", "4g", 0.2234, 0.3849, 0], ["Pt", "4h", 0.0431, 0.7449, 0.5], ["Sb", "2d", 0, 0.5, 0.5]], "relaxed_in": "r²SCAN", "starting_structure": "a calculated one from the Alexandria database"}, "values": {"plasma_frequency_eV": 3.44, "rms_fermi_velocity_1e5_m_per_s": 3.99, "resistivity_times_mean_free_path_1e-16_ohm_m2": 18.8, "lowest_plasma_frequency_eV": 3.17, "highest_plasma_frequency_eV": 3.65, "resistivity_times_mean_free_path_along_best_axis_1e-16_ohm_m2": 18.2, "resistivity_times_mean_free_path_along_worst_axis_1e-16_ohm_m2": 19.3}, "ground_state": {"method": "r²SCAN", "program": "dft", "energy_above_hull_meV_per_atom": 0, "magnetic_order": "none"}, "notes_on_the_results": {"notes": ["The plasma frequency is 3.65 eV along b, 3.47 along a and 3.17 along c, with a root mean square of 3.44. On their own k-mesh, these sums have 0.45 states per eV and atom at the Fermi level.", "The resistivity times λ is 18.2 × 10⁻¹⁶ Ω m² along b, 19.0 along a and 19.3 along c, with a harmonic mean of 18.8."]}, "run_times": {"this_property": ["r²SCAN single point with band energies, 8 runs (16 atoms, 180 k-points): from 16 s (bands at 64 k-points) to 57 s (bands at 486 k-points) on 16 vCPUs, summing to 4.2 min.", "BoltzTraP2, band interpolation and Boltzmann transport, 4 runs (16 atoms, 7 bands): from 5 s (64 irreducible k-points) to 8 s (972 irreducible k-points) on 4 vCPUs (Intel Xeon), summing to 23 s.", "Together these used 69 vCPU-minutes."]}}